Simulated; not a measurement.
{"formula": "Rh4AsP", "space_group": "R-3m", "property": "Bader charges", "method": {"name": "r²SCAN, with Bader's analysis of the density", "program": "our DFT code", "known_error": "In our tests on over 100 crystals, our DFT code's and VASP's mean charges of an element differed by 0.01 e in the median, and by about 0.3 e at most, in perchlorates, where our DFT code's match a calculation with all the electrons."}, "notes": ["Sites are numbered by element in the order of the structure's list, and are given only where an element's atoms differ by 0.05 e or more.", "A Bader charge is not an oxidation state: in a salt it's usually smaller, and in an alloy it also counts how the atoms share the space.", "Our own script averages the atoms' charges, and gives any maximum of the density on a bond between two like atoms of a non-metal or metalloid to those atoms.", "Electrons between the atoms, as in an electride, count as an atom's unless the density has a maximum there."], "values": {"mean_charges_e": {"Rh": -0.07, "As": 0.23, "P": 0.06}, "charges_of_unlike_sites_e": {"Rh1": -0.05, "Rh2": -0.1}, "mean_basin_volumes_Å3": {"Rh": 15.7, "As": 13.1, "P": 11.9}}, "structure": {"cell": {"a": 3.96, "c": 19.401}, "sites": [["Rh", "6c", 0, 0, 0.1278], ["Rh", "6c", 0, 0, 0.3782], ["As", "3a", 0, 0, 0], ["P", "3b", 0, 0, 0.5]], "relaxed_in": "r²SCAN", "starting_structure": "a calculated one from the Materials Project"}, "ground_state": {"method": "r²SCAN", "program": "our DFT code", "energy_above_hull_meV_per_atom": 7, "magnetic_order": "none"}, "run_times": {"this_property": ["Our DFT code, r²SCAN single point with Bader charges (6 atoms, 1,323 k-points): 23 s on 4 vCPUs (AMD EPYC)."]}}